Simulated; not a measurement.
{"formula": "Na2CdPd2O6", "space_group": "C2/m", "property": "band gap", "method": {"name": "HSE06, without phonons or spin–orbit coupling, but for the values that name the coupling", "program": "dft", "known_error": "We have no test on such crystals, and in our tests on nine compounds of Pd, Pt or Ir without moments, none an oxide, fluoride or chloride, HSE06 missed the measured gap by 0.3 eV on average, either way."}, "notes": ["If this gap lies between the filled and the empty d levels of Pd, excitations within that shell can absorb light far below it.", "HSE06's band edges were sought on its k-mesh, at points where the ground state's bands lie at or near their edges, and where its own levels pointed to a narrower gap. So a place that symmetry doesn't fix is usually taken from those bands, and is only rough.", "Coordinates of k are in the reciprocal axes of the conventional cell."], "structure": {"cell": {"a": 5.339, "b": 9.506, "c": 5.7, "beta": 108.15}, "sites": [["Na", "4g", 0, 0.1618, 0], ["Cd", "2c", 0, 0, 0.5], ["Pd", "4h", 0, 0.3351, 0.5], ["O", "4i", 0.2945, 0, 0.2966], ["O", "8j", 0.2433, 0.1859, 0.7001]], "relaxed_in": "r²SCAN", "starting_structure": "a calculated one from the Alexandria database"}, "values": {"band_gap_eV": 2.64, "gap_type": "indirect", "valence_top_at": "near k = (0.25, 1, −0.15)", "conduction_bottom_at": "near k = (0.71, 0, −0.36)", "least_direct_gap_eV": 2.74, "least_direct_gap_at": "near k = (0.71, 0, −0.36)", "band_gap_with_spin_orbit_eV": 2.64}, "ground_state": {"method": "r²SCAN", "program": "dft", "energy_above_hull_meV_per_atom": 31, "band_gap_eV": 1.44, "magnetic_order": "none"}, "notes_on_the_results": {"notes": ["Spin–orbit coupling doesn't change the gap in r²SCAN on this structure, and so is taken not to change HSE06's."]}, "run_times": {"this_property": ["HSE06 single point with band energies (11 atoms, 5×5×5 k-mesh, bands at 9 k-points): 27 s on 16 vCPUs (Intel Xeon).", "r²SCAN+SOC single point with band energies (11 atoms, 80 k-points, with a search for the band edges over many further k-points): 10 s on 16 vCPUs (Intel Xeon).", "Together these used 9.9 vCPU-minutes.", "Of these, the runs added for a study of the band edges with spin–orbit coupling (methods run: r²SCAN+SOC) used 2.7 vCPU-minutes.", "A calculation may also rest on runs that weren't added for it."]}}